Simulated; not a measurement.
{"formula": "SrY5", "space_group": "Cm", "property": "Bader charges", "method": {"name": "r²SCAN, with Bader's analysis of the density", "program": "our DFT code", "known_error": "In our tests on over 100 crystals, our DFT code's and VASP's mean charges of an element differed by 0.01 e in the median, and by about 0.3 e at most, in perchlorates, where our DFT code's match a calculation with all the electrons."}, "notes": ["Sites are numbered by element in the order of the structure's list, and are given only where an element's atoms differ by 0.05 e or more.", "A Bader charge is not an oxidation state: in a salt it's usually smaller, and in an alloy it also counts how the atoms share the space.", "Our own script averages the atoms' charges, and gives any maximum of the density on a bond between two like atoms of a non-metal or metalloid to those atoms.", "Electrons between the atoms, as in an electride, count as an atom's unless the density has a maximum there.", "The remaining notes are on the crystal's structure and ground state.", "r²SCAN can give a metal moments that are too large, or that the real one lacks, and can choose the wrong order."], "values": {"mean_charges_e": {"Sr": 0.92, "Y": -0.18}, "charges_of_unlike_sites_e": {"Y1": -0.07, "Y2": -0.33, "Y3": -0.3, "Y4": 0.15, "Y5": -0.37}, "mean_basin_volumes_Å3": {"Sr": 25.0, "Y": 38.1}}, "structure": {"cell": {"a": 13.62, "b": 3.714, "c": 8.795, "beta": 104.27}, "sites": [["Sr", "2a", 0, 0, 0], ["Y", "2a", 0.0568, 0, 0.6035], ["Y", "2a", 0.3262, 0, 0.6579], ["Y", "2a", 0.3825, 0, 0.2889], ["Y", "2a", 0.6688, 0, 0.341], ["Y", "2a", 0.7272, 0, 0.9383]], "relaxed_in": "r²SCAN", "starting_structure": "a calculated one from the Alexandria database"}, "ground_state": {"method": "r²SCAN", "program": "our DFT code", "energy_above_hull_meV_per_atom": 92, "magnetic_order": "antiferromagnetic"}, "run_times": {"this_property": ["Our DFT code, r²SCAN single point with Bader charges (12 atoms, 240 k-points, spin-polarised): 4.3 min on 16 vCPUs (Intel Xeon)."]}}